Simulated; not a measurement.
{"formula": "YOs2", "space_group": "P6_3/mmc", "property": "relaxed structure and ground state", "method": {"name": "BEEF-vdW", "program": "VASP 6.6.1", "in_general": "The crystal is relaxed with density functional theory in VASP, a plane-wave PAW code, using BEEF-vdW, a nonlocal van der Waals functional that was trained on molecules, solids and surfaces, with spin. DFT starts from a learned potential's guess (PET-MAD or PET-OMat) where that lies near the starting structure, and from the starting structure too where the guess goes far. A few collinear magnetic orders are tried wherever a moment survives, and the relaxation keeps the starting symmetry unless such an order lowers it. All this is at 0 K, for perfectly ordered crystals, without zero-point energy, spin–orbit coupling or a Hubbard U. VASP gives the energies, forces and stresses, and our own optimiser moves the atoms and the cell, with the stress corrected for the finite cutoff."}, "structure": {"cell": {"a": 5.324, "c": 8.903}, "sites": [["Y", "4f", "1/3", "2/3", 0.0654], ["Os", "2a", 0, 0, 0], ["Os", "6h", 0.8285, 0.657, 0.25]], "relaxed_in": "BEEF-vdW", "starting_structure": "a calculated one from the Materials Project", "before_relaxation": {"space_group": "P6_3/mmc", "cell": {"a": 5.278, "c": 8.931}, "sites": [["Y", "4f", "1/3", "2/3", 0.0657], ["Os", "2a", 0, 0, 0], ["Os", "6h", 0.8288, 0.6576, 0.25]]}}, "values": {"volume_Å3_per_atom": 18.22, "density_g_per_cm3": 14.26, "formation_energy_eV_per_atom": -0.303, "band_gap_eV": 0.0, "magnetic_order": "none"}, "notes_on_the_results": {"notes": ["Relaxed YOs₂: space group P6_3/mmc, 12 atoms in the primitive cell, 18.22 Å³ per atom, 14.26 g/cm³", "Neighbours: Y has 12 Os (9 at 3.13 and 3 at 3.18 Å) and 4 Y at 3.29 Å. Os1 has 6 Os at 2.73 Å and 6 Y at 3.13 Å [icosahedron]. Os2 has 6 Os (2 at 2.59, 2 at 2.73 and 2 at 2.74 Å) and 6 Y (4 at 3.13 and 2 at 3.18 Å) [icosahedron].", "Formation energy: −0.303 eV per atom, from hcp Y (space group P6_3/mmc) and hcp Os (space group P6_3/mmc).", "Magnetism: no moments. No lower state came from starting with parallel or opposed spins.", "Band gap (BEEF-vdW): none, so it is a metal. The density of states at the Fermi level, averaged over about 0.1 eV, is 1.18 per eV per atom."]}, "run_times": {"this_calculation": ["VASP, BEEF-vdW single point, 10 runs (12 atoms): from 68 s (32 k-points, spin-polarised, light settings) to 5.9 min (144 k-points, spin-polarised, light settings) on 16 vCPUs, summing to 25 min.", "The learned potential PET-OMat, finite-difference Hessian to precondition DFT's relaxation, 2 runs (12 atoms): 9 to 10 s each on 4 vCPUs (AMD EPYC).", "VASP, BEEF-vdW relaxation, 2 runs (12 atoms): 5.4 min (320 k-points, 3 steps) and 7.0 min (144 k-points, 4 steps) on 16 vCPUs (AMD EPYC).", "VASP, BEEF-vdW single point with band energies (12 atoms, 320 k-points, bands at 64 k-points): 4.5 min on 16 vCPUs (AMD EPYC).", "Together these used 11 vCPU-hours."]}}